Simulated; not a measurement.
{"material": "amorphous Ti₀.₇Y₀.₃O₁.₈₅ on 4H-SiC", "family": "amorphous insulators on GaN and silicon carbide", "design": {"channel": "4H-SiC", "host": "Ti", "guest": "Y", "share": 0.3, "nitrogen": 0}, "what": "one periodic stack of amorphous Ti₀.₇Y₀.₃O₁.₈₅ and 4H-SiC(0001), with two interfaces", "formula": "Ti23Y10C120H24O73Si120", "method": "Quenched from the melt with the learned potential PET-MAD, and partly relaxed in r²SCAN with the channel's inner planes held. The barriers use this stack's line-up, HSE06 edges for the channel, and dielectric-dependent PBE0 edges for the vibrating glass. The channel is two mirrored halves, whose backs are capped with hydrogen and face each other across a gap.", "check_against_measurements": {"summary": "Barriers for holes were compared with 18 photoemission values from three groups, mostly of simple oxides on GaN. A change of insulator within one group's values was 0.63 eV off, against 1.03 eV for predicting no change, but among the metal oxides alone it was hardly better than predicting no change. Barriers for electrons failed the same check (1.6 eV off, no better than no change), and oxynitrides, the interface's own dipole and the other properties are unchecked.", "properties": {"barrier for holes": {"bar": "missed, with an error in a change of 0.63 eV, where 0.5 was allowed and predicting no change gives 1.03", "least_change_taken_as_resolved": "0.65 eV"}}, "failed": {"barrier for electrons": "an error in a change of 1.63 eV, against a bar of 0.50 and 1.60 for predicting no change"}}, "known_limit": "Against 12 measured cases on GaN and SiC, ten of this method's conduction edges were within about 0.8 eV, as often high as low. MgO's was about 3 eV too low, and that of an oxide of Al and Ti 1.5 eV too high. So a change in the barrier for electrons between insulators was no better than predicting none.", "caveats": ["By our own rule, a cell is partly crystallised if its cations' strongest Bragg peak is over half a perfect crystal's. Glassy ones have 0.15 to 0.4 of it, and some lie between.", "The hybrid's gaps of these glasses can miss those of real films by about 2 eV either way. Silica's is 9.9 eV against a measured 8.9 (Afanas'ev and Stesmans, 2000), and MgO's barriers on GaN are 2.3 eV for holes and 0.1 for electrons, against a measured 1.2 and 2.8 (Supardan and colleagues, 2019)."], "quench_ps": 13.8, "partly_crystallised": false, "strongest_bragg_peak_of_the_cations": 0.21, "barriers_ev": {"electrons": -0.184, "holes": 1.95}, "r2scan_gap_at_one_k_point_ev": 1.595, "largest_force_left_ev_angstrom": 0.08, "structure_from_learned_potential": {"lattice_angstrom": [[9.228, 5.328, 0.0], [-9.228, 5.328, 0.0], [0.0, 0.0, 43.836]], "sites_fractional": [["Si", 0.995, 0.5018, 0.6269], ["Si", 0.1613, 0.8334, 0.6236], ["Si", 0.0032, 0.0075, 0.6271], ["Si", 0.1654, 0.3339, 0.6255], ["Si", 0.3315, 0.6646, 0.6249], ["Si", 0.3318, 0.1689, 0.6247], ["Si", 0.4968, 0.5034, 0.6253], ["Si", 0.6653, 0.8403, 0.6252], ["Si", 0.4944, 0.0002, 0.6254], ["Si", 0.6642, 0.3351, 0.6274], ["Si", 0.8302, 0.6687, 0.6243], ["Si", 0.8307, 0.1703, 0.6275], ["C", 0.1634, 0.6662, 0.6115], ["C", 0.3297, 0.0009, 0.6105], ["C", 0.1668, 0.1691, 0.6103], ["C", 0.3306, 0.4995, 0.61], ["C", 0.4964, 0.8347, 0.6107], ["C", 0.4992, 0.3359, 0.6116], ["C", 0.6643, 0.6709, 0.6112], ["C", 0.8352, 0.0058, 0.6121], ["C", 0.6635, 0.1677, 0.612], ["C", 0.83, 0.5005, 0.611], ["C", 0.9969, 0.8371, 0.6108], ["C", 0.9977, 0.336, 0.6124], ["Si", 0.1657, 0.6659, 0.568], ["Si", 0.3329, 0.0002, 0.5676], ["Si", 0.1666, 0.167, 0.5677], ["Si", 0.3328, 0.4995, 0.5676], ["Si", 0.4994, 0.8336, 0.5679], ["Si", 0.5, 0.3338, 0.5682], ["Si", 0.6661, 0.6675, 0.568], ["Si", 0.8341, 0.0015, 0.5685], ["Si", 0.6664, 0.167, 0.5685], ["Si", 0.8326, 0.4995, 0.5681], ["Si", 0.9994, 0.8345, 0.5678], ["Si", 0.9993, 0.3338, 0.5686], ["C", 0.1667, 0.5, 0.5535], ["C", 0.3333, 0.8333, 0.5535], ["C", 0.1667, 1.0, 0.5535], ["C", 0.3333, 0.3333, 0.5535], ["C", 0.5, 0.6667, 0.5535], ["C", 0.5, 0.1667, 0.5535], ["C", 0.6667, 0.5, 0.5535], ["C", 0.8333, 0.8333, 0.5535], ["C", 0.6667, 1.0, 0.5535], ["C", 0.8333, 0.3333, 0.5535], ["C", 0.0, 0.6667, 0.5535], ["C", 0.0, 0.1667, 0.5535], ["Si", 0.1667, 0.5, 0.5103], ["Si", 0.3333, 0.8333, 0.5103], ["Si", 0.1667, 1.0, 0.5103], ["Si", 0.3333, 0.3333, 0.5103], ["Si", 0.5, 0.6667, 0.5103], ["Si", 0.5, 0.1667, 0.5103], ["Si", 0.6667, 0.5, 0.5103], ["Si", 0.8333, 0.8333, 0.5103], ["Si", 0.6667, 1.0, 0.5103], ["Si", 0.8333, 0.3333, 0.5103], ["Si", 0.0, 0.6667, 0.5103], ["Si", 0.0, 0.1667, 0.5103], ["C", 0.1667, 0.6667, 0.4959], ["C", 0.3333, 0.0, 0.4959], ["C", 0.1667, 0.1667, 0.4959], ["C", 0.3333, 0.5, 0.4959], ["C", 0.5, 0.8333, 0.4959], ["C", 0.5, 0.3333, 0.4959], ["C", 0.6667, 0.6667, 0.4959], ["C", 0.8333, 0.0, 0.4959], ["C", 0.6667, 0.1667, 0.4959], ["C", 0.8333, 0.5, 0.4959], ["C", 0.0, 0.8333, 0.4959], ["C", 0.0, 0.3333, 0.4959], ["Si", 0.1667, 0.6667, 0.4528], ["Si", 0.3333, 0.0, 0.4528], ["Si", 0.1667, 0.1667, 0.4528], ["Si", 0.3333, 0.5, 0.4528], ["Si", 0.5, 0.8333, 0.4528], ["Si", 0.5, 0.3333, 0.4528], ["Si", 0.6667, 0.6667, 0.4528], ["Si", 0.8333, 0.0, 0.4528], ["Si", 0.6667, 0.1667, 0.4528], ["Si", 0.8333, 0.5, 0.4528], ["Si", 0.0, 0.8333, 0.4528], ["Si", 0.0, 0.3333, 0.4528], ["C", 1.0, 0.5, 0.4386], ["C", 0.1667, 0.8333, 0.4386], ["C", 0.0, 0.0, 0.4386], ["C", 0.1667, 0.3333, 0.4386], ["C", 0.3333, 0.6667, 0.4386], ["C", 0.3333, 0.1667, 0.4386], ["C", 0.5, 0.5, 0.4386], ["C", 0.6667, 0.8333, 0.4386], ["C", 0.5, 1.0, 0.4386], ["C", 0.6667, 0.3333, 0.4386], ["C", 0.8333, 0.6667, 0.4386], ["C", 0.8333, 0.1667, 0.4386], ["Si", 1.0, 0.5, 0.3954], ["Si", 0.1667, 0.8333, 0.3954], ["Si", 0.0, 0.0, 0.3954], ["Si", 0.1667, 0.3333, 0.3954], ["Si", 0.3333, 0.6667, 0.3954], ["Si", 0.3333, 0.1667, 0.3954], ["Si", 0.5, 0.5, 0.3954], ["Si", 0.6667, 0.8333, 0.3954], ["Si", 0.5, 1.0, 0.3954], ["Si", 0.6667, 0.3333, 0.3954], ["Si", 0.8333, 0.6667, 0.3954], ["Si", 0.8333, 0.1667, 0.3954], ["C", 0.1667, 0.6667, 0.381], ["C", 0.3333, 0.0, 0.381], ["C", 0.1667, 0.1667, 0.381], ["C", 0.3333, 0.5, 0.381], ["C", 0.5, 0.8333, 0.381], ["C", 0.5, 0.3333, 0.381], ["C", 0.6667, 0.6667, 0.381], ["C", 0.8333, 0.0, 0.381], ["C", 0.6667, 0.1667, 0.381], ["C", 0.8333, 0.5, 0.381], ["C", 0.0, 0.8333, 0.381], ["C", 0.0, 0.3333, 0.381], ["H", 0.1667, 0.6667, 0.3566], ["H", 0.3333, 0.0, 0.3566], ["H", 0.1667, 0.1667, 0.3566], ["H", 0.3333, 0.5, 0.3566], ["H", 0.5, 0.8333, 0.3566], ["H", 0.5, 0.3333, 0.3566], ["H", 0.6667, 0.6667, 0.3566], ["H", 0.8333, 0.0, 0.3566], ["H", 0.6667, 0.1667, 0.3566], ["H", 0.8333, 0.5, 0.3566], ["H", 0.0, 0.8333, 0.3566], ["H", 0.0, 0.3333, 0.3566], ["Si", 0.0066, 0.5065, 0.9996], ["Si", 0.1699, 0.835, 0.9996], ["Si", 0.996, 0.9981, 0.9994], ["Si", 0.1677, 0.3368, 0.9995], ["Si", 0.3346, 0.6707, 0.0006], ["Si", 0.3329, 0.171, 0.9997], ["Si", 0.5011, 0.4979, 0.0001], ["Si", 0.6662, 0.8348, 0.9997], ["Si", 0.505, 0.0048, 0.9996], ["Si", 0.666, 0.3335, 0.0009], ["Si", 0.833, 0.6688, 0.999], ["Si", 0.839, 0.1749, 0.9994], ["C", 0.1692, 0.6704, 0.0151], ["C", 0.3359, 0.004, 0.0132], ["C", 0.1641, 0.1671, 0.0136], ["C", 0.3357, 0.5021, 0.0137], ["C", 0.5019, 0.8366, 0.0141], ["C", 0.5, 0.3339, 0.0152], ["C", 0.6664, 0.6674, 0.0139], ["C", 0.8322, 0.0028, 0.0135], ["C", 0.6705, 0.1697, 0.0143], ["C", 0.8355, 0.5027, 0.0128], ["C", 0.0009, 0.8338, 0.0136], ["C", 0.0039, 0.3389, 0.0145], ["Si", 0.1669, 0.6671, 0.0577], ["Si", 0.3338, 0.0007, 0.0569], ["Si", 0.1659, 0.1666, 0.057], ["Si", 0.3336, 0.5001, 0.0572], ["Si", 0.5005, 0.8341, 0.0573], ["Si", 0.4997, 0.3333, 0.0578], ["Si", 0.6665, 0.6667, 0.0572], ["Si", 0.833, 0.0007, 0.057], ["Si", 0.6674, 0.167, 0.0574], ["Si", 0.834, 0.5008, 0.0569], ["Si", 0.0001, 0.8333, 0.057], ["Si", 0.0008, 0.3343, 0.0574], ["C", 0.1667, 0.5, 0.0717], ["C", 0.3333, 0.8333, 0.0717], ["C", 0.1667, 1.0, 0.0717], ["C", 0.3333, 0.3333, 0.0717], ["C", 0.5, 0.6667, 0.0717], ["C", 0.5, 0.1667, 0.0717], ["C", 0.6667, 0.5, 0.0717], ["C", 0.8333, 0.8333, 0.0717], ["C", 0.6667, 1.0, 0.0717], ["C", 0.8333, 0.3333, 0.0717], ["C", 0.0, 0.6667, 0.0717], ["C", 0.0, 0.1667, 0.0717], ["Si", 0.1667, 0.5, 0.1149], ["Si", 0.3333, 0.8333, 0.1149], ["Si", 0.1667, 1.0, 0.1149], ["Si", 0.3333, 0.3333, 0.1149], ["Si", 0.5, 0.6667, 0.1149], ["Si", 0.5, 0.1667, 0.1149], ["Si", 0.6667, 0.5, 0.1149], ["Si", 0.8333, 0.8333, 0.1149], ["Si", 0.6667, 1.0, 0.1149], ["Si", 0.8333, 0.3333, 0.1149], ["Si", 0.0, 0.6667, 0.1149], ["Si", 0.0, 0.1667, 0.1149], ["C", 0.1667, 0.6667, 0.1293], ["C", 0.3333, 0.0, 0.1293], ["C", 0.1667, 0.1667, 0.1293], ["C", 0.3333, 0.5, 0.1293], ["C", 0.5, 0.8333, 0.1293], ["C", 0.5, 0.3333, 0.1293], ["C", 0.6667, 0.6667, 0.1293], ["C", 0.8333, 0.0, 0.1293], ["C", 0.6667, 0.1667, 0.1293], ["C", 0.8333, 0.5, 0.1293], ["C", 0.0, 0.8333, 0.1293], ["C", 0.0, 0.3333, 0.1293], ["Si", 0.1667, 0.6667, 0.1723], ["Si", 0.3333, 0.0, 0.1723], ["Si", 0.1667, 0.1667, 0.1723], ["Si", 0.3333, 0.5, 0.1723], ["Si", 0.5, 0.8333, 0.1723], ["Si", 0.5, 0.3333, 0.1723], ["Si", 0.6667, 0.6667, 0.1723], ["Si", 0.8333, 0.0, 0.1723], ["Si", 0.6667, 0.1667, 0.1723], ["Si", 0.8333, 0.5, 0.1723], ["Si", 0.0, 0.8333, 0.1723], ["Si", 0.0, 0.3333, 0.1723], ["C", 1.0, 0.5, 0.1866], ["C", 0.1667, 0.8333, 0.1866], ["C", 0.0, 0.0, 0.1866], ["C", 0.1667, 0.3333, 0.1866], ["C", 0.3333, 0.6667, 0.1866], ["C", 0.3333, 0.1667, 0.1866], ["C", 0.5, 0.5, 0.1866], ["C", 0.6667, 0.8333, 0.1866], ["C", 0.5, 1.0, 0.1866], ["C", 0.6667, 0.3333, 0.1866], ["C", 0.8333, 0.6667, 0.1866], ["C", 0.8333, 0.1667, 0.1866], ["Si", 1.0, 0.5, 0.2298], ["Si", 0.1667, 0.8333, 0.2298], ["Si", 0.0, 0.0, 0.2298], ["Si", 0.1667, 0.3333, 0.2298], ["Si", 0.3333, 0.6667, 0.2298], ["Si", 0.3333, 0.1667, 0.2298], ["Si", 0.5, 0.5, 0.2298], ["Si", 0.6667, 0.8333, 0.2298], ["Si", 0.5, 1.0, 0.2298], ["Si", 0.6667, 0.3333, 0.2298], ["Si", 0.8333, 0.6667, 0.2298], ["Si", 0.8333, 0.1667, 0.2298], ["C", 0.1667, 0.6667, 0.2441], ["C", 0.3333, 0.0, 0.2441], ["C", 0.1667, 0.1667, 0.2441], ["C", 0.3333, 0.5, 0.2441], ["C", 0.5, 0.8333, 0.2441], ["C", 0.5, 0.3333, 0.2441], ["C", 0.6667, 0.6667, 0.2441], ["C", 0.8333, 0.0, 0.2441], ["C", 0.6667, 0.1667, 0.2441], ["C", 0.8333, 0.5, 0.2441], ["C", 0.0, 0.8333, 0.2441], ["C", 0.0, 0.3333, 0.2441], ["H", 0.1667, 0.6667, 0.2685], ["H", 0.3333, 0.0, 0.2685], ["H", 0.1667, 0.1667, 0.2685], ["H", 0.3333, 0.5, 0.2685], ["H", 0.5, 0.8333, 0.2685], ["H", 0.5, 0.3333, 0.2685], ["H", 0.6667, 0.6667, 0.2685], ["H", 0.8333, 0.0, 0.2685], ["H", 0.6667, 0.1667, 0.2685], ["H", 0.8333, 0.5, 0.2685], ["H", 0.0, 0.8333, 0.2685], ["H", 0.0, 0.3333, 0.2685], ["Ti", 0.6095, 0.6324, 0.7932], ["O", 0.8382, 0.6697, 0.6614], ["O", 0.9066, 0.3956, 0.9055], ["O", 0.028, 0.032, 0.6641], ["O", 0.5388, 0.2501, 0.8555], ["Ti", 0.748, 0.7826, 0.7335], ["O", 0.1928, 0.0479, 0.8883], ["O", 0.1779, 0.825, 0.9624], ["O", 0.9157, 0.8872, 0.9055], ["Ti", 0.4104, 0.5938, 0.6937], ["O", 0.5957, 0.6372, 0.7141], ["O", 0.8238, 0.0849, 0.7944], ["O", 0.3947, 0.9667, 0.7181], ["O", 0.2983, 0.2284, 0.8387], ["Y", 0.1781, 0.3837, 0.7476], ["O", 0.8049, 0.5236, 0.8619], ["O", 0.905, 0.5631, 0.8002], ["O", 0.3986, 0.5607, 0.787], ["O", 0.3299, 0.0523, 0.77], ["O", 0.6864, 0.827, 0.7762], ["O", 0.9764, 0.3491, 0.7217], ["O", 0.766, 0.9512, 0.7188], ["O", 0.6649, 0.3398, 0.6646], ["Ti", 0.8485, 0.327, 0.6959], ["O", 0.1318, 0.7479, 0.7159], ["O", 0.9795, 0.9846, 0.9623], ["O", 0.0814, 0.7353, 0.9035], ["O", 0.9808, 0.5064, 0.6647], ["Y", 0.1005, 0.4265, 0.8716], ["Ti", 0.9383, 0.2396, 0.8176], ["Y", 0.3083, 0.6895, 0.8087], ["Ti", 0.1964, 0.7112, 0.9323], ["O", 0.5237, 0.0155, 0.9625], ["Ti", 0.3048, 0.3901, 0.8154], ["O", 0.0032, 0.8177, 0.8433], ["Y", 0.5795, 0.4259, 0.7008], ["O", 0.4995, 0.4825, 0.9619], ["O", 0.3381, 0.3893, 0.7101], ["Ti", 0.964, 0.6649, 0.6895], ["O", 0.9012, 0.771, 0.7179], ["Ti", 0.521, 0.3301, 0.937], ["O", 0.4759, 0.9955, 0.6629], ["Ti", 0.6107, 0.9579, 0.7898], ["O", 0.2609, 0.2529, 0.7789], ["O", 0.1662, 0.3212, 0.6624], ["Ti", 0.0469, 0.8626, 0.8842], ["O", 0.3326, 0.6457, 0.6615], ["Ti", 0.508, 0.0242, 0.9215], ["O", 0.521, 0.8741, 0.8234], ["Ti", 0.5285, 0.1209, 0.7443], ["Y", 0.4688, 0.2266, 0.8036], ["O", 0.1802, 0.6794, 0.7691], ["O", 0.4501, 0.8617, 0.7658], ["O", 0.6279, 0.6717, 0.9085], ["O", 0.2703, 0.5828, 0.7221], ["Ti", 0.6394, 0.9645, 0.6935], ["Ti", 0.164, 0.1837, 0.69], ["O", 0.028, 0.5169, 0.9621], ["Ti", 0.9613, 0.619, 0.8368], ["O", 0.0858, 0.1651, 0.7284], ["O", 0.2267, 0.0608, 0.7126], ["Ti", 0.7779, 0.784, 0.9359], ["Y", 0.6147, 0.5412, 0.8654], ["O", 0.4834, 0.7993, 0.7081], ["O", 0.3284, 0.1587, 0.6629], ["O", 0.8234, 0.1786, 0.6651], ["O", 0.3184, 0.4995, 0.8483], ["O", 0.1191, 0.3833, 0.8016], ["O", 0.3324, 0.1894, 0.9625], ["Y", 0.8965, 0.9283, 0.813], ["O", 0.6624, 0.8621, 0.6618], ["O", 0.1317, 0.6213, 0.8439], ["O", 0.6471, 0.3253, 0.9637], ["O", 0.0475, 0.255, 0.9082], ["O", 0.3349, 0.6759, 0.9635], ["O", 0.7295, 0.6249, 0.7655], ["O", 0.52, 0.4486, 0.8155], ["O", 0.676, 0.1552, 0.7154], ["Y", 0.9713, 0.6787, 0.7575], ["O", 0.4957, 0.5105, 0.6623], ["Ti", 0.3019, 0.9827, 0.6847], ["O", 0.8611, 0.2044, 0.9622], ["O", 0.8209, 0.6759, 0.9613], ["Ti", 0.7478, 0.321, 0.8812], ["O", 0.6651, 0.1345, 0.8969], ["O", 0.1647, 0.3396, 0.9615], ["O", 0.873, 0.3225, 0.8468], ["O", 0.8391, 0.5028, 0.713], ["Ti", 0.9975, 0.3486, 0.9373], ["Ti", 0.3704, 0.2102, 0.8758], ["O", 0.1914, 0.5409, 0.9145], ["O", 0.606, 0.1382, 0.784], ["O", 0.153, 0.8309, 0.6615], ["Ti", 0.1836, 0.0787, 0.7557], ["O", 0.4334, 0.1426, 0.9148], ["O", 0.9979, 0.1439, 0.8397], ["O", 0.7068, 0.7169, 0.8293], ["O", 0.0252, 0.9222, 0.774], ["O", 0.6472, 0.4046, 0.9059], ["Ti", 0.3037, 0.763, 0.7346], ["O", 0.6667, 0.8263, 0.9617], ["Y", 0.1388, 0.1408, 0.9313], ["Y", 0.4048, 0.574, 0.9298], ["O", 0.5349, 0.2879, 0.7425], ["O", 0.3743, 0.8348, 0.9131], ["O", 0.3795, 0.355, 0.902]]}, "structure_after_r2scan": {"lattice_angstrom": [[9.228, 5.328, 0.0], [-9.228, 5.328, 0.0], [0.0, 0.0, 43.836]], "sites_fractional": [["Si", 0.9959, 0.4987, 0.6263], ["Si", 0.163, 0.831, 0.6236], ["Si", 0.0041, 0.0044, 0.6266], ["Si", 0.1666, 0.331, 0.6256], ["Si", 0.3324, 0.6615, 0.6247], ["Si", 0.3334, 0.1671, 0.6244], ["Si", 0.498, 0.5006, 0.625], ["Si", 0.6667, 0.8369, 0.6248], ["Si", 0.4969, 0.9979, 0.6249], ["Si", 0.6653, 0.3325, 0.627], ["Si", 0.832, 0.6663, 0.6242], ["Si", 0.8314, 0.1671, 0.627], ["C", 0.1648, 0.6642, 0.6116], ["C", 0.3312, 0.9989, 0.6106], ["C", 0.1679, 0.1668, 0.6103], ["C", 0.3315, 0.4969, 0.6101], ["C", 0.4975, 0.832, 0.6107], ["C", 0.5004, 0.3339, 0.6116], ["C", 0.6658, 0.6682, 0.6113], ["C", 0.8359, 0.0029, 0.6119], ["C", 0.6649, 0.1657, 0.6117], ["C", 0.831, 0.4984, 0.6109], ["C", 0.9985, 0.8348, 0.6109], ["C", 0.999, 0.3334, 0.6124], ["Si", 0.166, 0.6656, 0.568], ["Si", 0.333, 0.9999, 0.5675], ["Si", 0.1669, 0.1667, 0.5677], ["Si", 0.3328, 0.4989, 0.5676], ["Si", 0.4995, 0.8331, 0.5678], ["Si", 0.5001, 0.3335, 0.5681], ["Si", 0.6664, 0.6669, 0.5679], ["Si", 0.8343, 0.001, 0.5684], ["Si", 0.6666, 0.1666, 0.5683], ["Si", 0.8327, 0.4991, 0.568], ["Si", 0.9996, 0.8341, 0.5678], ["Si", 0.9996, 0.3333, 0.5685], ["C", 0.1667, 0.5, 0.5535], ["C", 0.3333, 0.8333, 0.5535], ["C", 0.1667, 1.0, 0.5535], ["C", 0.3333, 0.3333, 0.5535], ["C", 0.5, 0.6667, 0.5535], ["C", 0.5, 0.1667, 0.5535], ["C", 0.6667, 0.5, 0.5535], ["C", 0.8333, 0.8333, 0.5535], ["C", 0.6667, 1.0, 0.5535], ["C", 0.8333, 0.3333, 0.5535], ["C", 0.0, 0.6667, 0.5535], ["C", 0.0, 0.1667, 0.5535], ["Si", 0.1667, 0.5, 0.5103], ["Si", 0.3333, 0.8333, 0.5103], ["Si", 0.1667, 1.0, 0.5103], ["Si", 0.3333, 0.3333, 0.5103], ["Si", 0.5, 0.6667, 0.5103], ["Si", 0.5, 0.1667, 0.5103], ["Si", 0.6667, 0.5, 0.5103], ["Si", 0.8333, 0.8333, 0.5103], ["Si", 0.6667, 1.0, 0.5103], ["Si", 0.8333, 0.3333, 0.5103], ["Si", 0.0, 0.6667, 0.5103], ["Si", 0.0, 0.1667, 0.5103], ["C", 0.1667, 0.6667, 0.4959], ["C", 0.3333, 0.0, 0.4959], ["C", 0.1667, 0.1667, 0.4959], ["C", 0.3333, 0.5, 0.4959], ["C", 0.5, 0.8333, 0.4959], ["C", 0.5, 0.3333, 0.4959], ["C", 0.6667, 0.6667, 0.4959], ["C", 0.8333, 0.0, 0.4959], ["C", 0.6667, 0.1667, 0.4959], ["C", 0.8333, 0.5, 0.4959], ["C", 0.0, 0.8333, 0.4959], ["C", 0.0, 0.3333, 0.4959], ["Si", 0.1667, 0.6667, 0.4528], ["Si", 0.3333, 0.0, 0.4528], ["Si", 0.1667, 0.1667, 0.4528], ["Si", 0.3333, 0.5, 0.4528], ["Si", 0.5, 0.8333, 0.4528], ["Si", 0.5, 0.3333, 0.4528], ["Si", 0.6667, 0.6667, 0.4528], ["Si", 0.8333, 0.0, 0.4528], ["Si", 0.6667, 0.1667, 0.4528], ["Si", 0.8333, 0.5, 0.4528], ["Si", 0.0, 0.8333, 0.4528], ["Si", 0.0, 0.3333, 0.4528], ["C", 1.0, 0.5, 0.4386], ["C", 0.1667, 0.8333, 0.4386], ["C", 0.0, 0.0, 0.4386], ["C", 0.1667, 0.3333, 0.4386], ["C", 0.3333, 0.6667, 0.4386], ["C", 0.3333, 0.1667, 0.4386], ["C", 0.5, 0.5, 0.4386], ["C", 0.6667, 0.8333, 0.4386], ["C", 0.5, 1.0, 0.4386], ["C", 0.6667, 0.3333, 0.4386], ["C", 0.8333, 0.6667, 0.4386], ["C", 0.8333, 0.1667, 0.4386], ["Si", 1.0, 0.5, 0.3954], ["Si", 0.1667, 0.8333, 0.3954], ["Si", 0.0, 0.0, 0.3954], ["Si", 0.1667, 0.3333, 0.3954], ["Si", 0.3333, 0.6667, 0.3954], ["Si", 0.3333, 0.1667, 0.3954], ["Si", 0.5, 0.5, 0.3954], ["Si", 0.6667, 0.8333, 0.3954], ["Si", 0.5, 1.0, 0.3954], ["Si", 0.6667, 0.3333, 0.3954], ["Si", 0.8333, 0.6667, 0.3954], ["Si", 0.8333, 0.1667, 0.3954], ["C", 0.1667, 0.6667, 0.381], ["C", 0.3333, 0.0, 0.381], ["C", 0.1667, 0.1667, 0.381], ["C", 0.3333, 0.5, 0.381], ["C", 0.5, 0.8333, 0.381], ["C", 0.5, 0.3333, 0.381], ["C", 0.6667, 0.6667, 0.381], ["C", 0.8333, 0.0, 0.381], ["C", 0.6667, 0.1667, 0.381], ["C", 0.8333, 0.5, 0.381], ["C", 0.0, 0.8333, 0.381], ["C", 0.0, 0.3333, 0.381], ["H", 0.1667, 0.6667, 0.3566], ["H", 0.3333, 0.0, 0.3566], ["H", 0.1667, 0.1667, 0.3566], ["H", 0.3333, 0.5, 0.3566], ["H", 0.5, 0.8333, 0.3566], ["H", 0.5, 0.3333, 0.3566], ["H", 0.6667, 0.6667, 0.3566], ["H", 0.8333, 0.0, 0.3566], ["H", 0.6667, 0.1667, 0.3566], ["H", 0.8333, 0.5, 0.3566], ["H", 0.0, 0.8333, 0.3566], ["H", 0.0, 0.3333, 0.3566], ["Si", 0.0066, 0.5035, 0.9996], ["Si", 0.1694, 0.8322, 0.9996], ["Si", 0.9947, 0.9954, 0.9998], ["Si", 0.1652, 0.3315, 0.9999], ["Si", 0.3334, 0.6679, 0.0015], ["Si", 0.333, 0.1689, 0.9994], ["Si", 0.4996, 0.4961, 0.9992], ["Si", 0.6647, 0.8314, 0.9994], ["Si", 0.5042, 0.0021, 0.0001], ["Si", 0.6648, 0.3315, 0.001], ["Si", 0.8332, 0.6663, 0.9995], ["Si", 0.8366, 0.1718, 0.9996], ["C", 0.168, 0.6679, 0.0153], ["C", 0.3352, 0.0018, 0.0131], ["C", 0.1638, 0.1636, 0.0137], ["C", 0.3341, 0.4988, 0.0136], ["C", 0.5015, 0.8342, 0.0144], ["C", 0.4993, 0.3328, 0.0149], ["C", 0.6659, 0.6651, 0.0137], ["C", 0.8307, 0.0001, 0.0134], ["C", 0.6692, 0.168, 0.0145], ["C", 0.8353, 0.5002, 0.0128], ["C", 0.0008, 0.8318, 0.0136], ["C", 0.0021, 0.3357, 0.0147], ["Si", 0.1665, 0.6667, 0.0578], ["Si", 0.3336, 0.0004, 0.0569], ["Si", 0.1659, 0.1658, 0.0571], ["Si", 0.3334, 0.4994, 0.0571], ["Si", 0.5007, 0.8337, 0.0575], ["Si", 0.4995, 0.3332, 0.0576], ["Si", 0.6662, 0.6661, 0.0571], ["Si", 0.8325, 0.0001, 0.057], ["Si", 0.6673, 0.1668, 0.0575], ["Si", 0.834, 0.5002, 0.0569], ["Si", 0.0002, 0.8329, 0.0571], ["Si", 0.0004, 0.3339, 0.0575], ["C", 0.1667, 0.5, 0.0717], ["C", 0.3333, 0.8333, 0.0717], ["C", 0.1667, 1.0, 0.0717], ["C", 0.3333, 0.3333, 0.0717], ["C", 0.5, 0.6667, 0.0717], ["C", 0.5, 0.1667, 0.0717], ["C", 0.6667, 0.5, 0.0717], ["C", 0.8333, 0.8333, 0.0717], ["C", 0.6667, 1.0, 0.0717], ["C", 0.8333, 0.3333, 0.0717], ["C", 0.0, 0.6667, 0.0717], ["C", 0.0, 0.1667, 0.0717], ["Si", 0.1667, 0.5, 0.1149], ["Si", 0.3333, 0.8333, 0.1149], ["Si", 0.1667, 1.0, 0.1149], ["Si", 0.3333, 0.3333, 0.1149], ["Si", 0.5, 0.6667, 0.1149], ["Si", 0.5, 0.1667, 0.1149], ["Si", 0.6667, 0.5, 0.1149], ["Si", 0.8333, 0.8333, 0.1149], ["Si", 0.6667, 1.0, 0.1149], ["Si", 0.8333, 0.3333, 0.1149], ["Si", 0.0, 0.6667, 0.1149], ["Si", 0.0, 0.1667, 0.1149], ["C", 0.1667, 0.6667, 0.1293], ["C", 0.3333, 0.0, 0.1293], ["C", 0.1667, 0.1667, 0.1293], ["C", 0.3333, 0.5, 0.1293], ["C", 0.5, 0.8333, 0.1293], ["C", 0.5, 0.3333, 0.1293], ["C", 0.6667, 0.6667, 0.1293], ["C", 0.8333, 0.0, 0.1293], ["C", 0.6667, 0.1667, 0.1293], ["C", 0.8333, 0.5, 0.1293], ["C", 0.0, 0.8333, 0.1293], ["C", 0.0, 0.3333, 0.1293], ["Si", 0.1667, 0.6667, 0.1723], ["Si", 0.3333, 0.0, 0.1723], ["Si", 0.1667, 0.1667, 0.1723], ["Si", 0.3333, 0.5, 0.1723], ["Si", 0.5, 0.8333, 0.1723], ["Si", 0.5, 0.3333, 0.1723], ["Si", 0.6667, 0.6667, 0.1723], ["Si", 0.8333, 0.0, 0.1723], ["Si", 0.6667, 0.1667, 0.1723], ["Si", 0.8333, 0.5, 0.1723], ["Si", 0.0, 0.8333, 0.1723], ["Si", 0.0, 0.3333, 0.1723], ["C", 1.0, 0.5, 0.1866], ["C", 0.1667, 0.8333, 0.1866], ["C", 0.0, 0.0, 0.1866], ["C", 0.1667, 0.3333, 0.1866], ["C", 0.3333, 0.6667, 0.1866], ["C", 0.3333, 0.1667, 0.1866], ["C", 0.5, 0.5, 0.1866], ["C", 0.6667, 0.8333, 0.1866], ["C", 0.5, 1.0, 0.1866], ["C", 0.6667, 0.3333, 0.1866], ["C", 0.8333, 0.6667, 0.1866], ["C", 0.8333, 0.1667, 0.1866], ["Si", 1.0, 0.5, 0.2298], ["Si", 0.1667, 0.8333, 0.2298], ["Si", 0.0, 0.0, 0.2298], ["Si", 0.1667, 0.3333, 0.2298], ["Si", 0.3333, 0.6667, 0.2298], ["Si", 0.3333, 0.1667, 0.2298], ["Si", 0.5, 0.5, 0.2298], ["Si", 0.6667, 0.8333, 0.2298], ["Si", 0.5, 1.0, 0.2298], ["Si", 0.6667, 0.3333, 0.2298], ["Si", 0.8333, 0.6667, 0.2298], ["Si", 0.8333, 0.1667, 0.2298], ["C", 0.1667, 0.6667, 0.2441], ["C", 0.3333, 0.0, 0.2441], ["C", 0.1667, 0.1667, 0.2441], ["C", 0.3333, 0.5, 0.2441], ["C", 0.5, 0.8333, 0.2441], ["C", 0.5, 0.3333, 0.2441], ["C", 0.6667, 0.6667, 0.2441], ["C", 0.8333, 0.0, 0.2441], ["C", 0.6667, 0.1667, 0.2441], ["C", 0.8333, 0.5, 0.2441], ["C", 0.0, 0.8333, 0.2441], ["C", 0.0, 0.3333, 0.2441], ["H", 0.1667, 0.6667, 0.2685], ["H", 0.3333, 0.0, 0.2685], ["H", 0.1667, 0.1667, 0.2685], ["H", 0.3333, 0.5, 0.2685], ["H", 0.5, 0.8333, 0.2685], ["H", 0.5, 0.3333, 0.2685], ["H", 0.6667, 0.6667, 0.2685], ["H", 0.8333, 0.0, 0.2685], ["H", 0.6667, 0.1667, 0.2685], ["H", 0.8333, 0.5, 0.2685], ["H", 0.0, 0.8333, 0.2685], ["H", 0.0, 0.3333, 0.2685], ["Ti", 0.6094, 0.612, 0.7929], ["O", 0.8415, 0.6656, 0.6614], ["O", 0.9162, 0.3913, 0.9062], ["O", 0.0303, 0.0264, 0.6638], ["O", 0.5482, 0.2381, 0.8555], ["Ti", 0.7474, 0.7674, 0.7336], ["O", 0.2034, 0.0385, 0.8883], ["O", 0.1769, 0.8194, 0.9623], ["O", 0.9359, 0.8919, 0.9069], ["Ti", 0.41, 0.584, 0.6926], ["O", 0.5932, 0.6241, 0.7141], ["O", 0.821, 0.0653, 0.7959], ["O", 0.3909, 0.9512, 0.7178], ["O", 0.3036, 0.2121, 0.8381], ["Y", 0.1751, 0.3659, 0.7472], ["O", 0.811, 0.5055, 0.8615], ["O", 0.9077, 0.5523, 0.8004], ["O", 0.3986, 0.5406, 0.7864], ["O", 0.3303, 0.0354, 0.7695], ["O", 0.6882, 0.8087, 0.7765], ["O", 0.9742, 0.3358, 0.721], ["O", 0.7609, 0.9352, 0.7195], ["O", 0.6647, 0.333, 0.6643], ["Ti", 0.8433, 0.3128, 0.6956], ["O", 0.1268, 0.7229, 0.7156], ["O", 0.9752, 0.9791, 0.9625], ["O", 0.091, 0.728, 0.9033], ["O", 0.9811, 0.5005, 0.6643], ["Y", 0.1108, 0.4217, 0.8731], ["Ti", 0.9411, 0.2159, 0.8194], ["Y", 0.3079, 0.6687, 0.8084], ["Ti", 0.1974, 0.6999, 0.9338], ["O", 0.5246, 0.011, 0.9632], ["Ti", 0.3057, 0.3707, 0.8146], ["O", 0.0075, 0.8069, 0.8438], ["Y", 0.5733, 0.4108, 0.7007], ["O", 0.4967, 0.4841, 0.9609], ["O", 0.3372, 0.3721, 0.7099], ["Ti", 0.9622, 0.6486, 0.6886], ["O", 0.9005, 0.7571, 0.7185], ["Ti", 0.5237, 0.3295, 0.9364], ["O", 0.4805, 0.9914, 0.6626], ["Ti", 0.6087, 0.9376, 0.7895], ["O", 0.2626, 0.2355, 0.7785], ["O", 0.1688, 0.3163, 0.6627], ["Ti", 0.0561, 0.8562, 0.8844], ["O", 0.3317, 0.6389, 0.6614], ["Ti", 0.5118, 0.0178, 0.9223], ["O", 0.5188, 0.8531, 0.8231], ["Ti", 0.5256, 0.1038, 0.7444], ["Y", 0.4693, 0.2103, 0.8027], ["O", 0.1804, 0.6647, 0.7691], ["O", 0.4522, 0.8425, 0.7649], ["O", 0.6523, 0.6763, 0.9082], ["O", 0.2716, 0.5668, 0.7224], ["Ti", 0.6393, 0.9524, 0.6932], ["Ti", 0.167, 0.1752, 0.6895], ["O", 0.0334, 0.5127, 0.9621], ["Ti", 0.9658, 0.6103, 0.8367], ["O", 0.0855, 0.1496, 0.7284], ["O", 0.2296, 0.0502, 0.7122], ["Ti", 0.794, 0.7894, 0.937], ["Y", 0.6219, 0.5263, 0.866], ["O", 0.4805, 0.7866, 0.707], ["O", 0.332, 0.1561, 0.6629], ["O", 0.8232, 0.1712, 0.6646], ["O", 0.3143, 0.484, 0.8465], ["O", 0.1157, 0.3585, 0.8012], ["O", 0.3329, 0.1871, 0.9621], ["Y", 0.8962, 0.9068, 0.8121], ["O", 0.664, 0.854, 0.6616], ["O", 0.1333, 0.6076, 0.8436], ["O", 0.6467, 0.3244, 0.9638], ["O", 0.0498, 0.2454, 0.9086], ["O", 0.3342, 0.6737, 0.9646], ["O", 0.7255, 0.6027, 0.7648], ["O", 0.5217, 0.4319, 0.8157], ["O", 0.6725, 0.1405, 0.7147], ["Y", 0.9674, 0.6553, 0.7563], ["O", 0.4952, 0.5035, 0.6623], ["Ti", 0.3099, 0.9792, 0.6834], ["O", 0.8551, 0.198, 0.9623], ["O", 0.8266, 0.6737, 0.9615], ["Ti", 0.757, 0.3091, 0.8821], ["O", 0.6718, 0.1232, 0.8987], ["O", 0.1535, 0.3217, 0.9624], ["O", 0.8805, 0.2992, 0.8494], ["O", 0.8345, 0.4875, 0.7126], ["Ti", 1.0, 0.3371, 0.9385], ["Ti", 0.3806, 0.2007, 0.8752], ["O", 0.2067, 0.5378, 0.9153], ["O", 0.6043, 0.1183, 0.7838], ["O", 0.158, 0.8286, 0.6618], ["Ti", 0.1826, 0.0616, 0.7547], ["O", 0.439, 0.1371, 0.9154], ["O", 0.0018, 0.1154, 0.8394], ["O", 0.7106, 0.6962, 0.829], ["O", 0.0268, 0.9041, 0.7735], ["O", 0.6569, 0.3956, 0.9065], ["Ti", 0.3003, 0.7456, 0.734], ["O", 0.6612, 0.8162, 0.961], ["Y", 0.1391, 0.129, 0.9309], ["Y", 0.4379, 0.6163, 0.9295], ["O", 0.5361, 0.2729, 0.7433], ["O", 0.3866, 0.8233, 0.9148], ["O", 0.3979, 0.3541, 0.8985]]}, "definitions": "The barrier for holes is the channel's valence edge less the insulator's, and that for electrons is the insulator's conduction edge less the channel's. By our own rule, the glass's valence edge passes over one filled level for every 20 anions, which in oxides usually puts it 0.2 to 0.7 eV under the highest, and with nitrogen can put it further. Its conduction edge passes over up to as many empty levels that are spread over fewer than ten atoms.", "run_times": ["r²SCAN and HSE06 on the channel's crystal (8 atoms): 8 s on 16 vCPUs (Intel Xeon).", "melt, quench and vibrations of the glass with PET-MAD, 6 runs (97 atoms): 1,514 to 4,468 s each on 4 vCPUs (AMD EPYC).", "r²SCAN relaxation of the glass in the DFT code, 6 runs (97 atoms): 209 to 408 s each on 16 vCPUs (AMD EPYC).", "levels of the glass in the DFT code, once with HSE06 and twice with dielectric-dependent PBE0, 6 runs (97 atoms): 216 to 552 s each on 16 vCPUs (AMD EPYC, Intel Xeon).", "melt and quench of the insulator on the channel with PET-MAD, 10 runs (274 atoms): 628 to 1,758 s each on 16 vCPUs (AMD EPYC, Intel Xeon).", "r²SCAN relaxation of the stack in the DFT code, 10 runs (370 atoms): 175 to 387 s each on 16 vCPUs (AMD EPYC, Intel Xeon)."]}